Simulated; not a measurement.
{"formula": "Cu2GaBSe4", "space_group": "I-4", "property": "Pockels effect", "method": {"name": "r²SCAN perturbation theory for χ⁽²⁾, the Raman tensors, the Born charges and the vibrations at Γ, in a clamped cell at 0 K and at low optical frequency", "program": "The DFT code, with our own scripts for combining those by Veithen, Gonze and Ghosez's formula", "known_error": "In our tests on three crystals whose gaps in r²SCAN are under 1.5 eV, CdSe's r was 0.9 times the measured one, GaAs's 1.4 times, and CuCl's had the wrong sign."}, "notes": ["r is in Voigt's notation, with x, y and z along a, b and c. Symmetry gives the entries that aren't listed, and all change sign in the inverted crystal.", "Each largest value is over all polarisations of the light and directions of the field. The field's sense, which isn't given, is the one that makes r positive, and its parts' signs follow that.", "A field E changes the refractive index n by −n³rE/2.", "Copper's filled 3d levels lie too high in r²SCAN, which often makes the gap far too narrow, so the electrons' response may be several times too large.", "The remaining notes are on the crystal's structure and ground state.", "r²SCAN puts Cu's and Ag's filled d levels too high, so such a compound's gap is typically 0.6 to 1.1 eV too narrow, and can close."], "structure": {"cell": {"a": 5.434, "c": 10.452}, "sites": [["Cu", "2a", 0, 0, 0], ["Cu", "2c", 0, 0.5, 0.25], ["Ga", "2b", 0, 0, 0.5], ["B", "2d", 0, 0.5, 0.75], ["Se", "8g", 0.2204, 0.2728, 0.8635]], "relaxed_in": "r²SCAN", "starting_structure": "a calculated one, made by putting other elements into a structure from the Materials Project or the Crystallography Open Database and relaxing it with the learned potential PET-OMat"}, "values": {"largest_r_pm_per_V": 3.15, "largest_n3r_pm_per_V": 85.3, "largest_n3r_over_the_permittivity_along_the_field_pm_per_V": 7.83, "of_the_largest_r": {"light_polarised": "at θ = 50° from z and φ = 16° from x", "field": "at θ = 64° from z and φ = 27° from x", "electrons_part_pm_per_V": 2.9, "ions_part_pm_per_V": 0.24, "clamped_permittivity_along_the_field": 10.9, "vibrations_that_give_most": [{"frequency_cm-1": 167, "part_pm_per_V": 0.38, "kinetic_energy": "50% on Cu and 42% on Se"}, {"frequency_cm-1": 201, "part_pm_per_V": 0.08, "kinetic_energy": "52% on Se, 33% on Cu and 14% on Ga"}]}, "r_pm_per_V": {"r51": 2.11, "r41": 1.96, "r13": 1.94, "r63": 1.24}, "electrons_parts_pm_per_V": {"r51": 2.16, "r41": 1.38, "r13": 2.18, "r63": 1.4}, "ions_parts_pm_per_V": {"r51": -0.05, "r41": 0.58, "r13": -0.24, "r63": -0.15}, "refractive_indices_for_light_polarised": {"across c": 2.998, "along c": 3.011}}, "ground_state": {"method": "r²SCAN", "program": "dft", "energy_above_hull_meV_per_atom": 36, "magnetic_order": "none"}, "notes_on_the_results": {"notes": ["The electrons' response keeps r²SCAN's own gap, which is about 1.3 eV on its k-mesh, though a mesh can miss the band edges. The cell is clamped, as above its acoustic resonances, so the part that a piezoelectric strain adds is left out.", "The product n³r is largest for about the same light and field as r.", "The ratio of n³r to the clamped permittivity along the field is largest for about the same light and field as r."]}, "run_times": {"this_property": ["r²SCAN DFPT Raman tensors and χ⁽²⁾ with their ground state (8 atoms, 5×5×5 k-mesh, 9×9×9 k-mesh for the density and further k-points of its own for the field's response): 5.9 min on 16 vCPUs (AMD EPYC).", "r²SCAN DFPT Γ-point phonons, permittivity and Born charges with their ground state (8 atoms, 128 k-points, 432-point k-mesh for the density and further k-points of its own for the field's response): 71 s on 16 vCPUs (AMD EPYC).", "Together these used 1.9 vCPU-hours."]}}